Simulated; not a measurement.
{"formula": "K3NaFeCl6", "space_group": "C2/m", "property": "refractive index and optical absorption", "method": {"name": "r²SCAN+U+rVV10 by independent particles, moved to HSE06's gap, without excitons, local fields, phonons or spin–orbit coupling", "program": "dft", "known_error": "We have no test on magnets, and in our tests on 54 other crystals with direct gaps over 1.2 eV, it missed the refractive index measured below the gap by 3% on average."}, "notes": ["In a magnet one shift for all transitions is crude, and those within an ion's own shell, which colour many such crystals, are missing.", "The onsets share the error of HSE06's gap. In our tests on 44 magnetic insulators of 3d metals, HSE06 missed the measured gap, mostly an edge of absorption, by 0.7 eV on average, and was usually too wide.", "The remaining notes are on the crystal's structure and ground state.", "In our tests on five chlorides and bromides, the gap in r²SCAN with a U was up to 1.5 eV too narrow.", "r²SCAN+U+rVV10 can choose the wrong magnetic order, or give one to a crystal that really has none.", "With a U, an order of the d orbitals can distort a crystal far more than it really does."], "caution": "Some of these results are doubtful; see the notes after them.", "structure": {"cell": {"a": 8.601, "b": 12.633, "c": 6.71, "beta": 121.99}, "sites": [["K", "2a", 0, 0, 0], ["K", "4f", 0.25, 0.25, 0.5], ["Na", "2b", 0, 0.5, 0], ["Fe", "2d", 0, 0.5, 0.5], ["Cl", "4i", 0.2214, 0, 0.5359], ["Cl", "8j", 0.1387, 0.3608, 0.8123]], "relaxed_in": "r²SCAN+U+rVV10 (U = 2.5 eV on Fe)", "starting_structure": "a calculated one from the Materials Project"}, "values": {"refractive_index_at_long_wavelengths": 1.61, "electronic_permittivity": 2.58, "refractive_index_at_589_nm": 1.63, "birefringence_at_long_wavelengths": 0.007, "birefringence_at_589_nm": 0.008, "abbe_number": 41, "onset_of_direct_absorption_at_1_per_μm_eV": 5.27, "onset_above_band_gap_eV": 1.39, "onset_of_direct_absorption_at_10_per_μm_eV": 5.32, "direct_absorption_at_589_nm_per_μm": 0, "efficiency_of_an_ideal_solar_cell_0.5_μm_thick_by_direct_absorption_percent": 0.0}, "measured": ["Measured on K3NaFeCl6 (rinneite, R-3c): refractive index 1.589 (at 589 nm).", "Measured on K3NaFeCl6 (phase not stated): refractive index 1.589.", "Measured on K3NaFeCl6 (rinneite, R-3c): size of the birefringence 0.001 (single crystal, at 589 nm)."], "ground_state": {"method": "r²SCAN+U+rVV10", "program": "dft", "energy_above_hull_meV_per_atom": 70, "magnetic_order": "antiferromagnetic"}, "notes_on_the_results": {"notes": ["Every transition is moved up by 0.65 eV, which makes the least direct gap 3.88 eV, as in HSE06. That is also its band gap.", "The transition across r²SCAN+U+rVV10's least direct gap is forbidden or nearly so: its Kane energy 2|p|²/m is under 0.01 eV. The first transition at that point whose mean Kane energy is 1 eV or more lies 2.24 eV higher.", "Direct absorption that is under 1 per μm, but can still matter in a thick piece, begins at the least direct gap of 3.88 eV.", "Some polarisation reaches 1 per μm at 4.87 eV, but from 5.10 to 5.26 eV none does, and only at 5.29 eV do they all. The first polarisation lies at 17° from c and the last at 6° from a, 69° apart. In between, the strongest absorption falls back to 0.07 per μm, at 4.98 eV.", "Up to 11 eV, the mean ε₂, smoothed by 0.1 eV, has peaks of 1.0 at 6.2 eV, 3.3 at 9.9 eV and 3.4 at 10.7 eV.", "A weaker band lies below the main absorption, and the onset at 1 per μm may be either's.", "The remaining notes are on the crystal's structure and ground state.", "The crystal's relaxation began in space group R-3m with 11 atoms in the primitive cell, and didn't keep that symmetry.", "The crystal lies 70 meV per atom above another structure of this formula, one from the Materials Project in space group C2/c."]}, "run_times": {"this_property": ["HSE06 single point with band energies (22 atoms, 12 k-points, bands at 4 k-points, spin-polarised): 83 s on 16 vCPUs (AMD EPYC).", "r²SCAN+U+rVV10 single point with independent-particle optics (22 atoms, 75 k-points, 214 bands, k·p interpolation between the k-points, spin-polarised): 96 s on 16 vCPUs (AMD EPYC).", "r²SCAN+U+rVV10 single point with independent-particle optics (22 atoms, 75 k-points, 1 k-point for the optics, 57 empty bands, spin-polarised): 67 s on 16 vCPUs (AMD EPYC).", "Together these used 66 vCPU-minutes."]}}